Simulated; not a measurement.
{"formula": "PaPuP2", "space_group": "R-3m", "property": "Bader charges", "method": {"name": "r²SCAN, with Bader's analysis of the density", "program": "our DFT code", "known_error": "In our tests on over 100 crystals, our DFT code's and VASP's mean charges of an element differed by 0.01 e in the median, and by about 0.3 e at most, in perchlorates, where our DFT code's match a calculation with all the electrons."}, "notes": ["A Bader charge is not an oxidation state: in a salt it's usually smaller, and in an alloy it also counts how the atoms share the space.", "Our own script averages the atoms' charges, and gives any maximum of the density on a bond between two like atoms of a non-metal or metalloid to those atoms.", "Electrons between the atoms, as in an electride, count as an atom's unless the density has a maximum there.", "The values leave out spin–orbit coupling.", "The remaining notes are on the crystal's structure and ground state.", "Few compounds of Pa have been made, so a missing competing phase is likelier than usual.", "A partly filled 5f shell has several states in r²SCAN, and a calculation can end in one that is up to 0.1 eV per atom above the lowest, with another gap and another ranking of the magnetic orders. In our tests, r²SCAN's volumes for metals with moments on plutonium ran from 6% too small to 10% too large.", "The ground state's moments on plutonium are the spins alone, without the orbital moments that spin–orbit coupling brings. The real moments on plutonium, and their order, may be quite different, and in many such metals they vanish.", "DFT can miss strong correlation in the 5f bands of protactinium and plutonium, so the real states at the Fermi level may be quite different.", "r²SCAN can give a metal moments that are too large, or that the real one lacks, and can choose the wrong order."], "caution": "The crystal's structure or ground state is in some doubt; see the notes after the results.", "structure": {"cell": {"a": 3.98, "c": 19.816}, "sites": [["Pa", "3a", 0, 0, 0], ["Pu", "3b", 0, 0, 0.5], ["P", "6c", 0, 0, 0.252]], "relaxed_in": "r²SCAN", "starting_structure": "a calculated one from the Alexandria database"}, "values": {"mean_charges_e": {"Pa": 1.85, "Pu": 1.46, "P": -1.65}, "mean_basin_volumes_Å3": {"Pa": 20.8, "Pu": 20.7, "P": 24.6}}, "ground_state": {"method": "r²SCAN", "program": "our DFT code", "energy_above_hull_meV_per_atom": 0, "magnetic_order": "ferromagnetic"}, "notes_on_the_results": {"notes": ["The remaining notes are on the crystal's structure and ground state.", "Spin–orbit coupling takes the ground state's density of states at the Fermi level from 0.68 to 0.84 per eV per atom. So large a change may come from a sharp peak, and is then unreliable."]}, "run_times": {"this_property": ["Our DFT code, r²SCAN single point with Bader charges (4 atoms, 3,136 k-points, spin-polarised): 57 s on 16 vCPUs (Intel Xeon)."]}}